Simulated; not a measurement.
{"formula": "BiRu2O7", "space_group": "I2_12_12_1", "property": "surface energy and work function", "of": {"face": "(0 1 1)", "terminations": ["half a plane of O, with O at 0.45 Å beneath it as cut", "half a plane of O, with O at 1.40 Å beneath it as cut"], "pattern": "2 of 2 that end so"}, "method": {"name": "r²SCAN on a slab", "program": "dft", "known_error": "In our r²SCAN tests on four faces of Fe and Ni, work functions were 0.25 to 1.0 eV too low, and Fe's mean surface energy matched measurement; other magnets' are untested."}, "notes": ["The slab was started in the crystal's magnetic order, and no other was tried at the face.", "The surface stress is rough: in our test on one face of a metal, it went from 0.8 to 1.9 N/m with the mesh and the thickness.", "The moments are sizes, for each element's outermost atoms, however deep those lie. Each is within a sphere whose radius is about 0.4 of its atom's shortest bond, so a change in that bond at the face changes the value by that alone.", "The cut leaves half of one plane on each side, and a face that ends in a whole plane can have very different values.", "The cut breaks 6.7 Ru–O (1.86 to 2.02 Å) and 3.4 Bi–O (2.21 Å) bonds per nm², besides 4.5 Bi–O (2.97 Å) contacts, for the two new faces together.", "The slab's two sides differ, so its energy and stress are their means, and any pair of numbers is in the order of the terminations.", "The slab is bare and stoichiometric. A learned potential (PET-OMat) chose its cut and starting positions, from which r²SCAN relaxed it, with its middle held. A reconstruction may have been missed, and no other thickness was tried.", "The values leave out spin–orbit coupling.", "The remaining notes are on the crystal's structure and ground state.", "Without a U, r²SCAN can turn an insulating oxide or halide with moments into a metal.", "The magnetic orders were compared without spin–orbit coupling, which is strong on Ru, and can change which is lowest.", "r²SCAN can give a metal moments that are too large, or that the real one lacks, and can choose the wrong order."], "caution": "Some of these results are doubtful; see the notes after them.", "structure": {"cell": {"a": 7.161, "b": 7.246, "c": 10.181}, "sites": [["Bi", "4b", 0.25, 0.199, 0], ["Ru", "4a", 0.9912, 0, 0.25], ["Ru", "4b", 0.25, 0.7401, 0], ["O", "4c", 0, 0.25, 0.1755], ["O", "4c", 0, 0.25, 0.5532], ["O", "4c", 0, 0.25, 0.8996], ["O", "8d", 0.1907, 0.4376, 0.3728], ["O", "8d", 0.1929, 0.0477, 0.3785]], "relaxed_in": "r²SCAN", "starting_structure": "a calculated one from the Materials Project", "slab": {"atoms": 80, "thickness_A": 11.8, "surface_cell": {"a": 7.16, "b": 12.5, "gamma": 90.0}}}, "values": {"mean_surface_energy_J_per_m2": 0.67, "work_function_eV": [6.15, 6.64], "mean_tensile_surface_stress_averaged_over_directions_N_per_m": 0.3, "outer_atoms_move_out_from_slab_middle_A": [{"O": {"least": -0.29, "greatest": 0.27}}, {"O": {"least": -0.21, "greatest": 0.03}}], "moment_within_spheres_of_topmost_atoms_μB": [{"Ru": 0.28}, {"Ru": 0.59}], "their_moment_within_spheres_in_the_crystal_μB": [{"Ru": 1.12}, {"Ru": 1.04}]}, "ground_state": {"method": "r²SCAN", "program": "dft", "energy_above_hull_meV_per_atom": 94, "magnetic_order": "antiferromagnetic"}, "notes_on_the_results": {"notes": ["Relaxing forms new Ru–O bonds of 1.90 Å in place of severed ones.", "It moves O atoms by up to 2.4 Å, so the values are of a face that has rearranged, and may no longer end as it was cut.", "Another cut of this face gives 0.64 J/m², as the mean of its two sides."]}, "run_times": {"this_property": ["The learned potential PET-OMat, first guess at the structure, which DFT may not use (40 atoms): 10 s on 4 vCPUs (Intel Xeon).", "The learned potential PET-OMat, screening and relaxations of candidate slabs, 4 runs: from 2.5 min (at most 96 atoms, 1 face) to 6.7 min (at most 157 atoms, 2 faces) on 16 vCPUs, summing to 18 min.", "r²SCAN relaxation in a fixed cell, 4 runs (spin-polarised, cell with vacuum): from 6.8 min (80 atoms, 18 k-points, 10 steps) to 19 min (80 atoms, 24 k-points, 16 steps) on 16 vCPUs (AMD EPYC), summing to 51 min.", "r²SCAN single point, 7 runs (spin-polarised): from 2.2 min (40 atoms, 432 k-points) to 13 min (120 atoms, 36 k-points, cell with vacuum) on 16 vCPUs, summing to 45 min.", "Together these used 31 vCPU-hours.", "These runs were for 4 cuts of its faces together."]}}